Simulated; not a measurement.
{"material": "SrAu2Si2", "space_group": "I4/mmm (139)", "method": "Plane-wave PAW DFT in our DFT code, on a perfect, fully ordered crystal, which may really be disordered, or stable only at another pressure or temperature. The main method, r²SCAN, relaxed it at 0 K within its space group, and searched its primitive cell for a lower electronic or magnetic state. Its Fermi surface is in r²SCAN, PBEsol, LAK (the meta-GGA of Lebeda, Aschebrock and Kümmel), HSE06 and r²SCAN with spin–orbit coupling, all from that structure and any moments, with no further search. Spin–orbit coupling is left out unless it's named. The interpolated bands were cut into sheets at a row of energies, for a thermal mean at 295 K, and Chambers's formula was summed over the electrons' semiclassical orbits on them, without magnetic breakdown. Except in any section on phonons, the scattering isn't calculated. Every state is assumed to have either the same mean free path λ or the same relaxation time, whose size then cancels from the weak-field Hall coefficient.", "definitions": "The Hall tensor R is that of E = (R B) × J, and is negative for electrons. Its mean is a third of its trace. The Hall density is 1/|eR|, from that mean, and counts the carriers only for a single round pocket. ρλ is the resistivity times an equal path, and its mean is that of the mean conductivity. The Hall mobility is the size of the mean R over the mean resistivity, so in an anisotropic metal it mixes directions. It's left out where the anisotropy is extreme, or puts it above the mobility for every choice of axes. The ballistic conductance is per area of the named plane. x lies along a, y in the plane of a and b, and z at right angles to both.", "tests": "Our tests, as shares of a Hall tensor's largest component (or of 0.5e-10 m³/C, if that is more), for assumed scattering: in the main method, finer meshes and sheets moved about 4,000 metals' tensors at 0 K by a median 0.3%, about one in 100 by over 10%, and the worst by 56%. Our own sum over the triangles stands in for the orbits where the usual sheets failed, where ρλ differs over tenfold between directions, or where the tensors at 0 and 295 K lie very far apart. In PBEsol, VASP with BoltzTraP2 repeated 131 cells of up to 8 atoms within a median 2.5% for equal paths and 5% for equal times, though a tenth were over about 20% off, and the worst 73%. The finer settings moved the mean transverse magnetoresistance at 100 T nm by a median 0.3% of itself and up to 20%, where it's over 0.001%. HSE06's k-mesh is twice as coarse as the others', and neither it nor the phonons' meshes were tested.", "lab_check": "Our Hall coefficients missed their lab check, which was fixed beforehand for equal paths. In 15 nonmagnetic compounds at room temperature, two of them silicides and none an aluminide, the main method's differed from the measured ones by a median 59%, with one sign wrong, and 5 of 14 elements' signs were wrong too. For equal times the compounds' differed by 57%, with no sign wrong. With the phonons' own scattering they differed by 39%, with no sign wrong, in the 14 that gave a value. Most of the measurements are of films or were read off figures, and three doubtful ones were left out. Other studies of three of our worst misses, which we looked for only afterwards, differ from those used by up to tenfold and lie nearer to ours, so these figures may overstate our errors up to twofold.", "series": ["Crystals in I4/mmm with 2 Au, 2 Si and 1 X in the primitive cell: Hall coefficients", "Crystals in I4/mmm with 2 Si, 1 Sr and 2 X in the primitive cell: Hall coefficients"], "doubts": ["Some of these results are doubtful; see the notes after them."], "with_the_phonons'_scattering": "Its phonons weren't calculated, so its stability is unchecked too.", "Hall_coefficient_at_295_K_for_assumed_scattering_1e-10_m3_C": {"r²SCAN": {"equal_mean_free_paths": {"field along a": 0.388, "field along c": -1.26, "mean": -0.162}, "equal_relaxation_times": {"field along a": 0.337, "field along c": -0.606, "mean": 0.023}}, "PBEsol": {"equal_mean_free_paths": {"field along a": 0.562, "field along c": -1.43, "mean": -0.103}, "equal_relaxation_times": {"field along a": 0.576, "field along c": -0.853, "mean": 0.099}}, "LAK": {"equal_mean_free_paths": {"field along a": 0.302, "field along c": -1.15, "mean": -0.182}, "equal_relaxation_times": {"field along a": 0.178, "field along c": -0.58, "mean": -0.075}}, "HSE06": {"equal_mean_free_paths": {"field along a": 0.368, "field along c": -0.42, "mean": 0.105}, "equal_relaxation_times": {"field along a": 0.149, "field along c": -0.252, "mean": 0.015}}, "r²SCAN with spin–orbit coupling": {"equal_mean_free_paths": {"field along a": 0.46, "field along c": -1.44, "mean": -0.171}, "equal_relaxation_times": {"field along a": 0.75, "field along c": -0.797, "mean": 0.235}}}, "its_mean_for_equal_paths": {"sign": "The methods disagree on its sign.", "range_across_methods_1e-10_m3_C": 0.287, "as_percent_of_their_mean_size": 200.0, "equal_times_give_the_opposite_sign_in": ["PBEsol", "r²SCAN with spin–orbit coupling"]}, "from_that_mean": {"r²SCAN": {"sign": "as of electrons", "Hall_density_1e22_per_cm3": 38.6, "Hall_density_per_atom": 7.66, "Hall_mobility_for_each_nm_of_path_cm2_V_s": 0.114}, "LAK": {"sign": "as of electrons", "Hall_density_1e22_per_cm3": 34.3, "Hall_density_per_atom": 6.81, "Hall_mobility_for_each_nm_of_path_cm2_V_s": 0.126}, "HSE06": {"sign": "as of holes", "Hall_density_1e22_per_cm3": 59.4, "Hall_density_per_atom": 11.8, "Hall_mobility_for_each_nm_of_path_cm2_V_s": 0.0712}}, "by_band_in_r²SCAN_for_equal_paths": {"about": "The bands near the Fermi level, upwards in energy, but for those with next to no part. Two that a screw axis sticks together on a face of the zone count as one.", "bands": [{"percent_of_the_conductivity": 5.4, "part_of_the_mean_Hall_coefficient_1e-10_m3_C": 0.924}, {"percent_of_the_conductivity": 52.4, "part_of_the_mean_Hall_coefficient_1e-10_m3_C": 0.244}, {"percent_of_the_conductivity": 42.2, "part_of_the_mean_Hall_coefficient_1e-10_m3_C": -1.33}]}, "magnetoresistance": {"about": "The rise of the resistivity in a field, in % and to no finer than 0.001, for equal paths. It depends only on the field times the path. A mean is over fields and currents along x, y and z. These values have no lab check.", "transverse_mean": {"r²SCAN": {"100 T nm": 0.82, "1000 T nm": 26.0}, "PBEsol": {"100 T nm": 0.86, "1000 T nm": 26.0}, "LAK": {"100 T nm": 0.8, "1000 T nm": 25.0}, "HSE06": {"100 T nm": 0.67, "1000 T nm": 22.0}, "r²SCAN with spin–orbit coupling": {"100 T nm": 0.69, "1000 T nm": 25.0}}, "longitudinal_mean": {"r²SCAN": {"100 T nm": 0.27, "1000 T nm": 9.6}, "PBEsol": {"100 T nm": 0.26, "1000 T nm": 9.3}, "LAK": {"100 T nm": 0.27, "1000 T nm": 9.8}, "HSE06": {"100 T nm": 0.25, "1000 T nm": 9.8}, "r²SCAN with spin–orbit coupling": {"100 T nm": 0.21, "1000 T nm": 9.3}}, "in_r²SCAN_at_100_T_nm": {"field along x": {"current along x": 0.27, "current along y": 0.64, "current along z": 1.4}, "field along y": {"current along x": 0.64, "current along y": 0.27, "current along z": 1.4}, "field along z": {"current along x": 0.42, "current along y": 0.42, "current along z": 0.29}}}, "Fermi_surface": {"r²SCAN": {"rho_lambda_1e-16_ohm_m2": {"along a": 15.6, "along c": 12.2, "mean": 14.2}, "mean_speed_1e5_m_s": 9.35, "ballistic_conductance_1e15_S_m2": {"(001)": 0.579, "(100)": 0.51, "(110)": 0.49, "(101)": 0.516, "(111)": 0.497}}, "PBEsol": {"rho_lambda_1e-16_ohm_m2": {"along a": 15.5, "along c": 12.0, "mean": 14.1}, "mean_speed_1e5_m_s": 8.9, "ballistic_conductance_1e15_S_m2": {"(001)": 0.584, "(100)": 0.511, "(110)": 0.493, "(101)": 0.519, "(111)": 0.501}}, "LAK": {"rho_lambda_1e-16_ohm_m2": {"along a": 15.6, "along c": 12.5, "mean": 14.4}, "mean_speed_1e5_m_s": 9.41, "ballistic_conductance_1e15_S_m2": {"(001)": 0.567, "(100)": 0.509, "(110)": 0.488, "(101)": 0.513, "(111)": 0.494}}, "HSE06": {"rho_lambda_1e-16_ohm_m2": {"along a": 16.3, "along c": 12.4, "mean": 14.8}, "mean_speed_1e5_m_s": 10.4, "ballistic_conductance_1e15_S_m2": {"(001)": 0.564, "(100)": 0.49, "(110)": 0.469, "(101)": 0.498, "(111)": 0.478}}, "r²SCAN with spin–orbit coupling": {"rho_lambda_1e-16_ohm_m2": {"along a": 15.5, "along c": 13.1, "mean": 14.6}, "mean_speed_1e5_m_s": 9.02, "ballistic_conductance_1e15_S_m2": {"(001)": 0.543, "(100)": 0.504, "(110)": 0.486, "(101)": 0.508, "(111)": 0.49}}}, "at_0_K": {"Hall_coefficient_1e-10_m3_C": {"r²SCAN": {"equal_mean_free_paths": {"field along a": 0.376, "field along c": -1.27, "mean": -0.173}, "equal_relaxation_times": {"field along a": 0.312, "field along c": -0.589, "mean": 0.012}}}, "largest_change_of_a_component_with_finer_meshes_and_sheets_in_r²SCAN": {"equal_mean_free_paths": {"1e-10_m3_C": 0.0, "percent_of_the_largest_component": 0.0}, "equal_relaxation_times": {"1e-10_m3_C": 0.002, "percent_of_the_largest_component": 0.3}}}, "copper_calculated_likewise": {"Hall_coefficient_at_295_K_1e-10_m3_C": {"with_the_phonons'_scattering": {"r²SCAN": -0.399, "PBEsol": -0.389, "RPBE": -0.477}, "equal_mean_free_paths": {"r²SCAN": -0.357, "PBEsol": -0.358, "LAK": -0.35, "HSE06": -0.375}, "equal_relaxation_times": {"r²SCAN": -0.452, "PBEsol": -0.453, "LAK": -0.444, "HSE06": -0.472}}, "transverse_magnetoresistance_at_100_T_nm_percent": {"r²SCAN": 0.027, "PBEsol": 0.027, "LAK": 0.027, "HSE06": 0.028}}, "structure_in_r²SCAN": {"conventional_cell": {"lengths_A": [4.4281, 4.4281, 10.1231], "angles_deg": [90.0, 90.0, 90.0]}, "primitive_vectors_A": [[-2.214, 2.214, 5.0615], [2.214, -2.214, 5.0615], [2.214, 2.214, -5.0615]], "fractional_sites": [["Sr", 0.0, 0.0, 0.0], ["Au", 0.75, 0.25, 0.5], ["Au", 0.25, 0.75, 0.5], ["Si", 0.3827, 0.3827, 0.0], ["Si", 0.6173, 0.6173, 0.0]]}, "notes_on_the_results": {"doubts": ["In HSE06 the program warned of a possible lower state, with a gap or unpaired spins, though true metals can get that warning too. None was searched for.", "In r²SCAN its bands' parts of the mean Hall coefficient for equal paths nearly cancel, so unequal scattering could change even its sign."]}, "run_times": ["r²SCAN relaxation of the crystal, with a search for lower electronic states, in our DFT code (5 atoms): 228 s on 32 vCPUs (AMD EPYC).", "r²SCAN Fermi sheets at 295 K, with their orbits in a magnetic field, in our DFT code (5 atoms): 188 s on 16 vCPUs (Intel Xeon).", "r²SCAN Fermi sheets at 0 K, with their orbits in a magnetic field, in our DFT code, 2 runs (5 atoms): 64 to 75 s each on 16 vCPUs (Intel Xeon).", "PBEsol Fermi sheets at 295 K, with their orbits in a magnetic field, in our DFT code (5 atoms): 180 s on 16 vCPUs (Intel Xeon).", "LAK Fermi sheets at 295 K, with their orbits in a magnetic field, in our DFT code (5 atoms): 185 s on 16 vCPUs (Intel Xeon).", "HSE06 Fermi sheets at 295 K, with their orbits in a magnetic field, in our DFT code (5 atoms): 256 s on 16 vCPUs (Intel Xeon).", "r²SCAN with spin–orbit coupling Fermi sheets at 295 K, with their orbits in a magnetic field, in our DFT code (5 atoms): 111 s on 16 vCPUs (Intel Xeon)."]}